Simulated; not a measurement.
{"material": "ZrO2, as a (111) film at 0% biaxial strain", "wanted": "its permittivity, stiffness and piezoelectric constants", "series": ["Fluorite oxides, in a cell of 32 formula units, as a (111) film at 0% strain: the host changes", "ZrO2, in a cell of 32 formula units, as a film at 0% strain: the film's plane changes", "ZrO2, in a cell of 32 formula units, as a (111) film: the strain changes"], "method": "Plane-wave PAW DFT in our DFT code, at 0 K, in a neutral periodic cell of 32 formula units, Zr32O64, with a smooth cutoff centred at 570 eV (510 in HSE06). Structures were searched with the learned potential PET-MAD, and relaxed on the forces of r²SCAN+rVV10. The film is a bulk cell with no surfaces, whose plane is held at this strain from the same composition's stress-free polar phase (positive is tensile). It can stretch and shear out of that plane. The other phases are clamped to that plane, each in the lowest of the orientations that fit it best. One that wasn't found may last in an orientation that fits less well. Values in r²SCAN, PBEsol and LDA are each relaxed again in that functional, on its own lattice. Gaps are between the last filled and the first empty level on four k-points that include Γ, after a search for lower electronic states, and HSE06's are on the r²SCAN+rVV10 structures. Optical permittivities and Born charges are by perturbation theory, on k-points that our DFT code refines. The ions' harmonic response, the stiffness and the Berry phases are by finite differences on the k-point (¼, ¼, ¼).", "definitions": "Permittivities are relative and at fixed strain, stiffnesses are at fixed field, and piezoelectric constants are the proper ones. All are those of one domain, with no part from moving walls, hopping defects or a change of phase. Axes 1, 2 and 3 are x, y and z, which lie along or near each cell's a, b and c. In the polar phase a is the long axis, and c points along the polarisation as counted from the fluorite structure. The tetragonal phase has a cell like the fluorite's, and its fourfold axis is that of its largest shift, which is usually a. d33f is along the normal of the film, with the plane across it clamped. A mean is a third of the trace. Stiffnesses are the slopes of the stress in the strained state, and C13 is that of σ3. The effective polar frequency is that at which one vibration with all the Born charges' strength would give the ions' part of the permittivity. The shifts are means along axis 3, for a field or a strain along it, and linearity is tested only there. Coordinations are Hoppe's effective ones.", "known_errors": ["Mean errors of r²SCAN+rVV10 against measurements at room temperature, with marks that were set beforehand: monoclinic and polar fluorites' static permittivity, 17% on 4 values (mark 25%); bulk yttria-stabilised zirconia's static permittivity, 21% on 4 values (mark 20%) and 44% on 1 change with doping, which misses; doped tetragonal and cubic films' static permittivity, 41% on 6 values (mark 25%), which misses; yttria-stabilised zirconia's optical permittivity, 9% on 1 value (mark 10%).", "For HfO2 and its alloys alone, the sizes were off by these amounts: static permittivity −31 to +145% (8 values).", "For ZrO2 and its alloys alone, the sizes were off by these amounts: static permittivity −11 to +27% (6 values); optical permittivity +9% (1 value).", "Laboratories differ by up to about half on these permittivities. Stiffnesses, piezoelectric constants, strained films and uncompensated vacancies weren't checked against measurements.", "Against denser k-meshes, in one or two doped cells, the semilocal permittivities, stiffnesses and e33 moved by 0.2% at most, and the shears' e by under 2%, but the one k-point splits tetragonal HfO2's two equal principal values by up to 6%.", "In 16 polar cells VASP, along our DFT code's patterns of shifts, differed on average by 2.9% in the ions' part of ε33, 3.7% in e33 and 0.6% in C33.", "In 3 doped hafnias, the standard deviation between two or three quasi-random arrangements was 0 to 2% in the monoclinic phase's mean static permittivity, 1 to 5% in the polar one's, 18 to 39% in the tetragonal one's and 7 to 43% in e33.", "In 5 doped zirconias, the standard deviation between two or three quasi-random arrangements was 0 to 1% in the monoclinic phase's mean static permittivity, 1 to 10% in the polar one's, 2 to 7% in the tetragonal one's and 3 to 32% in e33."], "phases": {"polar orthorhombic (Pca2₁)": {"mean_static_permittivity": {"r²SCAN+rVV10": 25.0, "r²SCAN": 25.8, "PBEsol": 26.3, "LDA": 24.5}, "static_permittivity_normal_to_the_film": {"r²SCAN+rVV10": 25.1, "r²SCAN": 25.9, "PBEsol": 26.4, "LDA": 24.6}, "static_permittivity_11_22_33": {"r²SCAN+rVV10": [21.4, 26.9, 26.7], "r²SCAN": [21.9, 28.0, 27.6], "PBEsol": [22.6, 29.0, 27.4], "LDA": [21.3, 26.8, 25.5]}, "mean_optical_permittivity": {"r²SCAN+rVV10": 5.06, "r²SCAN": 5.04, "PBEsol": 5.52, "LDA": 5.5}, "e33_C_per_m2": {"r²SCAN+rVV10": -1.67, "r²SCAN": -1.49, "PBEsol": -1.57, "LDA": -1.78}, "e31_C_per_m2": {"r²SCAN+rVV10": -1.67, "r²SCAN": -1.94, "PBEsol": -1.57, "LDA": -1.21}, "e32_C_per_m2": {"r²SCAN+rVV10": -1.91, "r²SCAN": -1.91, "PBEsol": -1.81, "LDA": -1.72}, "e15_C_per_m2": {"r²SCAN+rVV10": -0.26, "r²SCAN": -0.31, "PBEsol": -0.26, "LDA": -0.19}, "e24_C_per_m2": {"r²SCAN+rVV10": 0.73, "r²SCAN": 0.74, "PBEsol": 0.78, "LDA": 0.77}, "d33f_pm_per_V": {"r²SCAN+rVV10": -2.36, "r²SCAN": -2.54, "PBEsol": -2.19, "LDA": -1.89}, "C11_C22_C33_GPa": {"r²SCAN+rVV10": [379, 389, 375], "r²SCAN": [357, 388, 380], "PBEsol": [368, 376, 364], "LDA": [405, 394, 373]}, "C23_C13_C12_GPa": {"r²SCAN+rVV10": [126, 111, 148], "r²SCAN": [126, 103, 137], "PBEsol": [125, 113, 147], "LDA": [133, 129, 167]}, "C44_C55_C66_GPa": {"r²SCAN+rVV10": [88, 91, 127], "r²SCAN": [86, 84, 122], "PBEsol": [82, 85, 121], "LDA": [87, 94, 131]}, "gap_eV": {"r²SCAN+rVV10": 4.4, "r²SCAN": 4.4, "PBEsol": 3.87, "LDA": 3.9, "HSE06": 5.52}, "lattice_constants_A": {"r²SCAN+rVV10": [5.271, 5.061, 5.083], "r²SCAN": [5.286, 5.072, 5.097], "PBEsol": [5.257, 5.05, 5.07], "LDA": [5.214, 5.016, 5.03]}, "what_explains_them_in_r²SCAN+rVV10": {"volume_per_cation_site_A3": 33.89, "density_g_per_cm3": 6.037, "by_element": {"Zr": {"coordination": 6.8, "bond_A": 2.147, "bader_charge_e": 2.69, "mean_born_charge_e": 5.38, "shift_against_O_pm_per_MV_per_cm": 0.88, "shift_against_O_pm_per_percent_of_strain": -1.21}, "O": {"coordination": 3.4, "bond_A": 2.145, "bader_charge_e": -1.35, "mean_born_charge_e": -2.69}}, "mean_stress_in_the_plane_GPa": 0.0, "anions'_mean_polar_shift_A": 0.289, "effective_polar_frequency_per_cm": 307, "ions'_part_of_the_permittivity_33": {"linear": 21.7, "between fields of ±1 MV/cm": 21.7}, "with_the_ions_clamped": {"e33_C_per_m2": 0.66, "C33_GPa": 423}, "ions'_part_of_e33_C_per_m2": {"linear": -2.33, "between strains of ±0.5%": -2.34}}}, "tetragonal (P4₂/nmc)": {"orientation": "It has its fourfold axis at about 55° to the film's normal.", "mean_static_permittivity": {"r²SCAN+rVV10": 49.1, "r²SCAN": 56.7, "PBEsol": 52.0, "LDA": 41.0}, "static_permittivity_normal_to_the_film": {"r²SCAN+rVV10": 50.9, "r²SCAN": 59.2, "PBEsol": 53.3, "LDA": 40.9}, "static_permittivity's_principal_values": {"r²SCAN+rVV10": [18.1, 60.8, 68.3], "r²SCAN": [17.9, 71.6, 80.6], "PBEsol": [19.4, 64.8, 71.9], "LDA": [19.9, 49.7, 53.5]}, "mean_optical_permittivity": {"r²SCAN+rVV10": 5.1, "r²SCAN": 5.07, "PBEsol": 5.58, "LDA": 5.58}, "gap_eV": {"r²SCAN+rVV10": 4.61, "r²SCAN": 4.61, "PBEsol": 4.03, "LDA": 4.0, "HSE06": 5.71}, "lattice_constants_A": {"r²SCAN+rVV10": [5.214, 5.08, 5.082], "r²SCAN": [5.235, 5.091, 5.093], "PBEsol": [5.192, 5.068, 5.07], "LDA": [5.132, 5.032, 5.034]}, "share_of_Hf_and_Zr_with_eight_bonds_of_those_that_vacancies_allow": {"r²SCAN+rVV10": 1.0, "r²SCAN": 1.0, "PBEsol": 1.0, "LDA": 1.0}, "what_explains_them_in_r²SCAN+rVV10": {"angles_deg": [89.8, 90.7, 90.4], "volume_per_cation_site_A3": 33.65, "density_g_per_cm3": 6.081, "by_element": {"Zr": {"coordination": 6.6, "bond_A": 2.154, "bader_charge_e": 2.7, "mean_born_charge_e": 5.45, "shift_against_O_pm_per_MV_per_cm": 2.35}, "O": {"coordination": 3.3, "bond_A": 2.154, "bader_charge_e": -1.35, "mean_born_charge_e": -2.72}}, "mean_stress_in_the_plane_GPa": 0.3, "anions'_mean_tetragonal_shift_along_a_b_c_A": [0.27, 0.0, 0.0], "effective_polar_frequency_per_cm": 209, "ions'_part_of_the_permittivity_33": {"linear": 59.5, "between fields of ±1 MV/cm": 59.3}}}, "monoclinic (P2₁/c)": {"orientation": "It has its long axis (when stress-free) at about 55° to the film's normal, its twofold axis at about 55° to the film's normal and the normal within its acute angle.", "mean_static_permittivity": {"r²SCAN+rVV10": 26.5, "r²SCAN": 26.8, "PBEsol": 26.3, "LDA": 25.1}, "static_permittivity_normal_to_the_film": {"r²SCAN+rVV10": 22.9, "r²SCAN": 22.9, "PBEsol": 23.2, "LDA": 22.7}, "static_permittivity's_principal_values": {"r²SCAN+rVV10": [17.0, 24.8, 37.6], "r²SCAN": [17.2, 25.3, 37.9], "PBEsol": [17.9, 25.1, 35.8], "LDA": [17.4, 23.9, 34.1]}, "mean_optical_permittivity": {"r²SCAN+rVV10": 4.87, "r²SCAN": 4.85, "PBEsol": 5.3, "LDA": 5.29}, "gap_eV": {"r²SCAN+rVV10": 4.77, "r²SCAN": 4.75, "PBEsol": 4.19, "LDA": 4.21, "HSE06": 5.91}, "lattice_constants_A": {"r²SCAN+rVV10": [5.093, 5.193, 5.408], "r²SCAN": [5.105, 5.205, 5.43], "PBEsol": [5.086, 5.184, 5.399], "LDA": [5.045, 5.148, 5.338]}, "what_explains_them_in_r²SCAN+rVV10": {"angles_deg": [85.1, 88.4, 90.5], "volume_per_cation_site_A3": 35.61, "density_g_per_cm3": 5.747, "by_element": {"Zr": {"coordination": 6.2, "bond_A": 2.132, "bader_charge_e": 2.69, "mean_born_charge_e": 5.35, "shift_against_O_pm_per_MV_per_cm": 0.53}, "O": {"coordination": 3.2, "bond_A": 2.135, "bader_charge_e": -1.35, "mean_born_charge_e": -2.68}}, "mean_stress_in_the_plane_GPa": 3.1, "effective_polar_frequency_per_cm": 290, "ions'_part_of_the_permittivity_33": {"linear": 13.1, "between fields of ±1 MV/cm": 13.1}}}}, "r²SCAN+rVV10_structure_of_the_polar_phase": {"cell_A": [[10.542, 0.0, 0.0], [0.001, 10.122, 0.0], [0.001, 0.0, 10.165]], "fractional_positions": {"Zr": "0.9846 0.9915 0.0000; 0.9846 0.9915 0.5000; 0.0154 0.7585 0.7500; 0.0154 0.7585 0.2500; 0.9846 0.4915 0.0000; 0.9846 0.4915 0.5000; 0.0154 0.2585 0.7500; 0.0154 0.2585 0.2500; 0.7654 0.9915 0.7500; 0.7654 0.9915 0.2500; 0.7346 0.7585 0.0000; 0.7346 0.7585 0.5000; 0.7654 0.4915 0.7500; 0.7654 0.4915 0.2500; 0.7346 0.2585 0.0000; 0.7346 0.2585 0.5000; 0.4846 0.9915 0.0000; 0.4846 0.9915 0.5000; 0.5154 0.7585 0.7500; 0.5154 0.7585 0.2500; 0.4846 0.4915 0.0000; 0.4846 0.4915 0.5000; 0.5154 0.2585 0.7500; 0.5154 0.2585 0.2500; 0.2654 0.9915 0.7500; 0.2654 0.9915 0.2500; 0.2346 0.7585 0.0000; 0.2346 0.7585 0.5000; 0.2654 0.4915 0.7500; 0.2654 0.4915 0.2500; 0.2346 0.2585 0.0000; 0.2346 0.2585 0.5000", "O": "0.8660 0.8559 0.8744; 0.8840 0.8559 0.6244; 0.8660 0.8559 0.3744; 0.8840 0.8559 0.1244; 0.9339 0.5898 0.8189; 0.8162 0.5898 0.5689; 0.9339 0.5898 0.3189; 0.8162 0.5898 0.0689; 0.8660 0.3559 0.8744; 0.8840 0.3559 0.6244; 0.8660 0.3559 0.3744; 0.8840 0.3559 0.1244; 0.9339 0.0898 0.8189; 0.8162 0.0898 0.5689; 0.9339 0.0898 0.3189; 0.8162 0.0898 0.0689; 0.6160 0.8941 0.8744; 0.6340 0.8941 0.6244; 0.6160 0.8941 0.3744; 0.6340 0.8941 0.1244; 0.6838 0.6602 0.8188; 0.5662 0.6602 0.5689; 0.6838 0.6602 0.3188; 0.5662 0.6602 0.0689; 0.6160 0.3941 0.8744; 0.6340 0.3941 0.6244; 0.6160 0.3941 0.3744; 0.6340 0.3941 0.1244; 0.6838 0.1602 0.8188; 0.5662 0.1602 0.5689; 0.6838 0.1602 0.3188; 0.5662 0.1602 0.0689; 0.3660 0.8559 0.8744; 0.3840 0.8559 0.6244; 0.3660 0.8559 0.3744; 0.3840 0.8559 0.1244; 0.4339 0.5898 0.8189; 0.3162 0.5898 0.5689; 0.4339 0.5898 0.3189; 0.3162 0.5898 0.0689; 0.3660 0.3559 0.8744; 0.3840 0.3559 0.6244; 0.3660 0.3559 0.3744; 0.3840 0.3559 0.1244; 0.4339 0.0898 0.8189; 0.3162 0.0898 0.5689; 0.4339 0.0898 0.3189; 0.3162 0.0898 0.0689; 0.1160 0.8941 0.8744; 0.1340 0.8941 0.6244; 0.1160 0.8941 0.3744; 0.1340 0.8941 0.1244; 0.1838 0.6602 0.8188; 0.0662 0.6602 0.5689; 0.1838 0.6602 0.3188; 0.0662 0.6602 0.0689; 0.1160 0.3941 0.8744; 0.1340 0.3941 0.6244; 0.1160 0.3941 0.3744; 0.1340 0.3941 0.1244; 0.1838 0.1602 0.8188; 0.0662 0.1602 0.5689; 0.1838 0.1602 0.3188; 0.0662 0.1602 0.0689"}}, "notes_on_the_results": {"doubts": ["In every method the monoclinic cell lies 32 to 38% of the way from the pure phase to the tetragonal phase, so its permittivity can be far from an undistorted one's."]}, "run_times": ["one phase's search with PET-MAD, and its r²SCAN+rVV10 relaxations in our DFT code, 3 runs (96 atoms): 53 to 91 s each on 4 vCPUs (AMD EPYC).", "one phase's r²SCAN+rVV10 relaxations in our DFT code as a clamped film, with starts and steps from PET-MAD, 3 runs (96 atoms): 69 to 286 s each on 4 vCPUs (AMD EPYC).", "r²SCAN+rVV10 relaxations and responses to fields and strains, for 3 phases, in our DFT code (96 atoms): 3,394 s on 8 vCPUs (AMD EPYC).", "the phases relaxed again in r²SCAN, in our DFT code, with steps from PET-MAD (96 atoms): 248 s on 4 vCPUs (AMD EPYC).", "r²SCAN relaxations and responses to fields and strains, for 3 phases, in our DFT code (96 atoms): 2,207 s on 8 vCPUs (AMD EPYC).", "the phases relaxed again in PBEsol, in our DFT code, with steps from PET-MAD (96 atoms): 138 s on 4 vCPUs (AMD EPYC).", "PBEsol relaxations and responses to fields and strains, for 3 phases, in our DFT code (96 atoms): 2,643 s on 8 vCPUs (AMD EPYC).", "the phases relaxed again in LDA, in our DFT code, with steps from PET-MAD (96 atoms): 197 s on 4 vCPUs (AMD EPYC).", "LDA relaxations and responses to fields and strains, for 3 phases, in our DFT code (96 atoms): 1,505 s on 8 vCPUs (AMD EPYC).", "HSE06 single points in our DFT code, with a search for lower electronic states (96 atoms): 21 s on one H200."]}